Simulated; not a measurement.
{"formula": "Mg2ZnIn3", "space_group": "Cm", "property": "relaxed structure and formation energy", "method": {"name": "r²SCAN", "program": "dft", "known_error": "On alloys and other crystals with few anions or none in our tests, it missed measured formation enthalpies by 0.05 eV per atom and volumes by 1.5% on average. Its competing phases and elements may have used any of our builds. Put on one zero, their energies agreed within 0.13 meV per atom in nine of ten, but about one magnetic run in fifty ended in another state."}, "notes": ["A learned potential took the relaxation's first steps, and DFT finished it. No distortion of lower symmetry was looked for, except any that an order of spins or orbitals brings, so the crystal may be unstable against one.", "The hull is built from a list of measured and predicted phases of these elements, in the same method. Most of those were relaxed by a learned potential and then loosely by DFT, which in a few left the potential's cell as it was.", "The states at the Fermi level are averaged over about 0.1 eV.", "A label such as Mg1 counts that element's sites, in the structure's order.", "The formation energy is relative to hcp Mg, hcp Zn and tetragonal In.", "Our list of phases has no other structure of this formula, so none was compared."], "caution": "Some of these results are doubtful; see the notes after them.", "structure": {"cell": {"a": 10.538, "b": 4.473, "c": 6.409, "beta": 117.56}, "sites": [["Mg", "2a", 0, 0, 0], ["Mg", "2a", 0.048, 0, 0.5479], ["Zn", "2a", 0.3815, 0, 0.6498], ["In", "2a", 0.375, 0, 0.1808], ["In", "2a", 0.677, 0, 0.9217], ["In", "2a", 0.7158, 0, 0.4414]], "relaxed_in": "r²SCAN", "before_relaxation": {"source": "a guess, made by putting other elements into a structure that a learned potential had relaxed, and scaling its cell", "space_group": "Cm", "cell": {"a": 10.629, "b": 4.591, "c": 7.138, "beta": 131.71}, "sites": [["Mg", "2a", 0, 0, 0], ["Mg", "2a", 0.0678, 0, 0.5669], ["Zn", "2a", 0.3634, 0, 0.5614], ["In", "2a", 0.3696, 0, 0.1756], ["In", "2a", 0.6815, 0, 0.9624], ["In", "2a", 0.7078, 0, 0.4104]]}}, "values": {"formation_energy_eV_per_atom": -0.036, "energy_above_hull_meV_per_atom": 84, "cohesive_energy_eV_per_atom": 2.05, "band_gap_eV": 0.0, "states_at_fermi_level_per_eV_per_atom": 0.34, "unenhanced_sommerfeld_coefficient_mJ_per_K2_per_mol_of_atoms": 0.81, "density_g_per_cm3": 5.69, "volume_Å3_per_atom": 22.32, "magnetic_order": "none", "dimensions_of_bonding": 3, "is_polar": true, "nearest_neighbours_Å": {"Zn–In": 2.77, "Mg–Zn": 3.0}, "neighbours": {"Mg1": "2 Zn at 3.00 Å, 9 In at 3.08 to 3.57 Å and 2 Mg at 3.16 and 3.31 Å", "Mg2": "3 Zn (2 at 3.09 and 1 at 3.26 Å), 7 In at 3.09 to 3.24 Å and 2 Mg at 3.16 and 3.31 Å [distorted cuboctahedron]", "Zn": "5 In (4 at 2.77 to 2.98 and 1 at 3.44 Å) and 5 Mg (2 at 3.00, 2 at 3.09 and 1 at 3.26 Å)", "In1": "2 Zn at 2.98 and 3.44 Å, 3 In (2 at 2.98 and 1 at 3.18 Å) and 5 Mg (2 at 3.08, 2 at 3.15 and 1 at 3.57 Å)", "In2": "1 Zn at 2.78 Å, 4 In (2 at 2.98, 1 at 3.16 and 1 at 3.29 Å) and 5 Mg (2 at 3.09, 2 at 3.10 and 1 at 3.20 Å)", "In3": "2 Zn at 2.77 Å (108° apart), 6 Mg at 3.12 to 3.50 Å and 3 In (1 at 3.16, 1 at 3.18 and 1 at 3.29 Å)"}, "lowest_mixture_of_other_formulas": [{"formula": "Mg2In5", "space_group": "P4/mbm", "share_of_atoms": 0.5, "formation_energy_eV_per_atom": -0.096, "structure_is_by_analogy": true}, {"formula": "Mg3In4", "space_group": "Cmmm", "share_of_atoms": 0.25, "formation_energy_eV_per_atom": -0.123, "structure_is_by_analogy": true}, {"formula": "MgZn2", "space_group": "P6_3/mmc", "share_of_atoms": 0.25, "formation_energy_eV_per_atom": -0.165, "structure_is_from": "the Materials Project"}], "energy_above_that_mixture_meV_per_atom": 84}, "notes_on_the_results": {"notes": ["The crystal's relaxation moved far from the starting structure.", "Without a learned potential's first steps, DFT ends in a similar structure, which isn't clearly lower.", "No moments survive from a start with parallel spins."]}, "run_times": {"relaxation_and_ground_state": ["The learned potential PET-MAD, first guess at the structure, which DFT may not use (6 atoms): 17 s on 4 vCPUs (AMD EPYC).", "r²SCAN single point, 8 runs (6 atoms): from 8 s (256 k-points, light settings) to 37 s (720 k-points) on 4 vCPUs (AMD EPYC), summing to 2.7 min.", "r²SCAN relaxation, 4 runs (6 atoms): from 12 s (288 k-points, 5 steps) to 33 s (672 k-points, 9 steps) on 16 vCPUs (AMD EPYC), summing to 97 s.", "r²SCAN relaxation, 3 runs (6 atoms): from 16 s (120 k-points, 6 steps) to 29 s (96 k-points, 11 steps) on 4 vCPUs (AMD EPYC), summing to 69 s.", "r²SCAN single point with band energies (6 atoms, 360 k-points, bands at 434 k-points): 13 s on 16 vCPUs (AMD EPYC).", "Together these used 46 vCPU-minutes."]}}